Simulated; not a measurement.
{"formula": "CaSc2Ni9", "space_group": "R-3m", "property": "magnetocrystalline anisotropy and orbital moments", "method": {"name": "r²SCAN with spin–orbit coupling, in the projected form, by second variation, summed by tetrahedra, without the spins' canting", "program": "dft", "known_error": "On 20 ferromagnetic metals in our tests, given their measured structures and orders, it had the measured easy direction for 16 and the anisotropy constant within a factor of two for 10, but another order can reverse its sign. r²SCAN has no unique form for spins that can tilt. On 60 random magnets with small cells, in the DFT code but with smearing, older PAW data and coarser k-meshes, the spin–orbit part in its multicollinear form, which we trust less, differed from the projected form's by a median of 21%, and had the other sign for 6."}, "notes": ["The anisotropy is for 0 K, and includes the dipolar energy. We haven't tested the orbital moments against measurements.", "An element's sites are numbered as they come in the structure."], "caution": "The crystal's structure or ground state is in some doubt; see the notes after the results.", "structure": {"cell": {"a": 4.847, "c": 23.497}, "sites": [["Ca", "3a", 0, 0, 0], ["Sc", "6c", 0, 0, 0.1403], ["Ni", "3b", 0, 0, 0.5], ["Ni", "6c", 0, 0, 0.3332], ["Ni", "18h", 0.165, 0.835, 0.249]], "relaxed_in": "r²SCAN", "starting_structure": "a calculated one from the Open Quantum Materials Database"}, "values": {"anisotropy_constant_MJ_per_m3": -0.27, "anisotropy_energy_meV_per_magnetic_atom": -0.029, "easy_plane_at_right_angles_to": "c", "direction_is_clear_of_the_k_point_error": true, "spin_magnetisation_T": 0.17, "orbital_moments_μB": {"spins along c": {"Sc": -0.003, "Ni1": 0.013, "Ni2": 0.031, "Ni3": 0.022}, "spins along a": {"Sc": -0.003, "Ni1": 0.015, "Ni2": 0.04, "Ni3": 0.023}}}, "ground_state": {"method": "r²SCAN", "program": "dft", "energy_above_hull_meV_per_atom": 0, "magnetic_order": "ferromagnetic"}, "notes_on_the_results": {"notes": ["Spin–orbit coupling is added to the collinear state by second variation. In r²SCAN the spin moments within atomic spheres are Ca −0.03, Sc −0.10, Ni1 0.24, Ni2 0.43, Ni3 0.34 μB.", "The spins lie in the plane at right angles to c. Along c they cost 0.0295 meV per magnetic atom more, so K = −0.267 MJ/m³, to within about 0.037 from the k-points and how they are summed.", "In meV per magnetic atom, the energy along a less that along c is made of −0.0215 from spin–orbit coupling in second variation with smearing, −0.0082 from removing the smearing and +0.0002 from the dipolar fields between the atoms (without a sample's shape). Half the change in each element's spin–orbit energy is Ca +0.0004, Sc +0.0001, Ni −0.0211. That splits what two elements cause together equally between them, and would add up to the first part if second order were exact.", "Orbital moments are means over a site's atoms, projected on orthogonalised (Löwdin) atomic orbitals, in second variation, and positive where parallel to the atom's spin.", "The anisotropy field 2|K|/M would be 3.90 T, but no field, magnetic hardness or energy product is given as a value where μ₀M is under 0.2 T.", "The dipolar part is summed over the spin density of the run without spin–orbit coupling. It leaves out each atom's field on itself, taking an atom to be all the points that lie nearest to it. With touching spheres as the atoms, it would be +0.0003 meV per magnetic atom, in place of +0.0002.", "In its projected form, r²SCAN sees the spin density only along the direction that is being tested, so a tilt of the spins away from that direction has no exchange field. Symmetry lets the spins cant when they lie along some of these directions. The projected form leaves out the energy of that canting, which can exceed the whole anisotropy, and reverse its sign.", "The finest k-mesh has 2,048 points. The directions' energies are summed on it by tetrahedra, which have no smearing but converge more slowly with the k-mesh. The density, the spin and orbital moments and the elements' shares have a Gaussian smearing of 0.1 eV. The PAW data and the cutoff, of 528 eV, are the defaults of the DFT code.", "The remaining notes are on the crystal's structure and ground state.", "DFT often gives a metal weak moments that the real one lacks, so this one's may not be real."]}, "run_times": {"this_property": ["r²SCAN single point (12 atoms, 256 k-points, spin-polarised): 32 s on 4 vCPUs (Intel Xeon).", "NumPy and SciPy, dipolar sum over the spin density: 8 s on 4 vCPUs (Intel Xeon).", "r²SCAN single point with force-theorem magnetic anisotropy, continued from the converged state (12 atoms, 256 k-points, 2,048-point k-mesh for the non-self-consistent bands, spin-polarised): 5.8 min on 4 vCPUs (Intel Xeon).", "Together these used 26 vCPU-minutes."]}}